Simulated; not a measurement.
{"material": "amorphous Si₀.₈Al₀.₂O₁.₆₃N₀.₁₈ on Si", "family": "amorphous insulators on silicon, germanium and other cubic channels", "design": {"channel": "Si", "host": "Si", "guest": "Al", "share": 0.2, "nitrogen": 0.1}, "what": "one cell of amorphous Si₀.₈Al₀.₂O₁.₆₃N₀.₁₈", "formula": "Al8N8O68Si34", "method": "Quenched from the melt with the learned potential PET-MAD, which also gave the vibrations, and relaxed with its cell in r²SCAN (our DFT code). The gap with vibrations is from one snapshot, so its difference from the gap at rest is noisy. A gap is at Γ. It passes over one filled level for every 20 anions, and up to as many empty ones that are spread over fewer than ten atoms. The optical permittivity is from r²SCAN in VASP.", "check_against_measurements": {"summary": "This method failed its check, against internal photoemission from one group on 12 channels and photoemission from seven groups on silicon. Between channels, a change in the insulator's conduction edge over the channel's valence edge was 0.68 eV off (root mean square), where 0.5 was allowed and predicting no change gives 0.70. A change of insulator was 0.69 eV off for electrons, against 0.64, and 0.87 for holes, against 0.92. Without silica, both were about twice as far off as predicting no change. Against internal photoemission, the conduction edges of insulators other than silica lay 0.5 eV too low on silicon, on average, and 0.5 eV too high on germanium. Barriers for holes were 0.7 eV too high on average, and Al₂O₃'s and HfO₂'s on silicon 0.9 to 2.3 eV too high. Nine of the alloy channels weren't compared, SiGe among them. The channel's gap, which the barrier for electrons subtracts, is unchecked, as are the density, the permittivity and the bonds.", "properties": {}}, "caveats": ["By our own rule, a cell is partly crystallised if its cations' strongest Bragg peak is over half a perfect crystal's. Glassy ones have 0.15 to 0.4 of it, and some lie between.", "The hybrid's gaps of these glasses can miss those of real films by about 2 eV either way. Silica's is 9.9 eV against a measured 8.9 (Afanas'ev and Stesmans, 2000)."], "quench_ps": 14.7, "partly_crystallised": false, "density_g_cm3": 2.431, "optical_permittivity_zz": 2.385, "gap_ev": {"r2scan": 4.776, "hse06": 5.788, "dielectric_dependent_pbe0": 8.172, "dielectric_dependent_pbe0_with_vibrations": 7.993}, "cations": {"Al": {"anions_around": 4.0, "median_bond_angstrom": 1.775}, "Si": {"anions_around": 4.0, "median_bond_angstrom": 1.63}}, "largest_force_left_ev_angstrom": 0.024, "structure_from_learned_potential": {"lattice_angstrom": [[11.762, 0.0, 0.0], [0.0, 11.762, 0.0], [0.0, 0.0, 11.762]], "sites_fractional": [["O", 0.6646, 0.603, 0.4097], ["Si", 0.0424, 0.6341, 0.8071], ["O", 0.5963, 0.2391, 0.1465], ["O", 0.2966, 0.4653, 0.8486], ["Si", 0.6719, 0.2794, 0.2545], ["O", 0.0888, 0.1669, 0.7004], ["Si", 0.3823, 0.9727, 0.1421], ["O", 0.7445, 0.3882, 0.2191], ["O", 0.763, 0.8739, 0.5971], ["Al", 0.5487, 0.6378, 0.8966], ["O", 0.1687, 0.3768, 0.0205], ["O", 0.1688, 0.9593, 0.7395], ["N", 0.4578, 0.2751, 0.7427], ["O", 0.8265, 0.5561, 0.5469], ["O", 0.297, 0.6426, 0.6861], ["O", 0.9622, 0.3703, 0.1581], ["O", 0.0971, 0.6627, 0.3802], ["O", 0.5851, 0.3411, 0.3638], ["Si", 0.8761, 0.9293, 0.5481], ["Si", 0.8375, 0.8498, 0.3158], ["O", 0.1238, 0.3138, 0.2683], ["O", 0.4895, 0.8986, 0.1022], ["O", 0.9595, 0.3909, 0.6114], ["O", 0.4823, 0.5295, 0.7784], ["O", 0.2856, 0.1594, 0.6015], ["Si", 0.3637, 0.1019, 0.9319], ["Si", 0.4391, 0.3657, 0.3251], ["O", 0.7061, 0.898, 0.1057], ["Si", 0.4189, 0.868, 0.4938], ["Al", 0.0881, 0.2927, 0.1096], ["O", 0.6164, 0.2478, 0.5777], ["Si", 0.1547, 0.6409, 0.2589], ["O", 0.6364, 0.1149, 0.7479], ["Al", 0.8496, 0.1021, 0.358], ["Si", 0.6489, 0.3509, 0.4972], ["O", 0.4202, 0.4926, 0.3794], ["N", 0.3612, 0.7252, 0.4617], ["Si", 0.3937, 0.6312, 0.3534], ["O", 0.9737, 0.9175, 0.6426], ["Si", 0.0702, 0.4256, 0.6853], ["O", 0.0534, 0.0508, 0.8987], ["O", 0.2057, 0.1109, 0.3185], ["O", 0.3612, 0.8549, 0.6216], ["Si", 0.818, 0.6739, 0.1299], ["O", 0.8559, 0.5527, 0.065], ["Si", 0.3579, 0.5923, 0.7974], ["O", 0.556, 0.8572, 0.5083], ["Si", 0.8364, 0.8674, 0.0769], ["N", 0.4322, 0.0478, 0.8171], ["Si", 0.6364, 0.8288, 0.6156], ["Si", 0.1671, 0.226, 0.5999], ["O", 0.6718, 0.3415, 0.783], ["O", 0.3975, 0.6726, 0.8981], ["O", 0.9111, 0.602, 0.8362], ["N", 0.6877, 0.5555, 0.8962], ["Si", 0.1579, 0.873, 0.2041], ["Si", 0.0276, 0.0359, 0.0332], ["O", 0.123, 0.5822, 0.9091], ["O", 0.1338, 0.7406, 0.1677], ["O", 0.9027, 0.9767, 0.0326], ["O", 0.7842, 0.3513, 0.4726], ["O", 0.8602, 0.0524, 0.4982], ["Si", 0.029, 0.4209, 0.2728], ["Si", 0.4933, 0.3012, 0.0758], ["O", 0.0415, 0.1617, 0.0814], ["N", 0.1471, 0.7897, 0.5745], ["O", 0.8401, 0.9782, 0.2806], ["Si", 0.8122, 0.6191, 0.9287], ["O", 0.4328, 0.3686, 0.1853], ["O", 0.2901, 0.6193, 0.2646], ["Si", 0.1024, 0.1894, 0.3489], ["Si", 0.6405, 0.6898, 0.3079], ["Si", 0.8859, 0.4376, 0.5056], ["N", 0.8857, 0.7822, 0.1968], ["O", 0.5875, 0.8899, 0.7282], ["O", 0.1029, 0.2253, 0.4808], ["O", 0.7762, 0.3551, 0.978], ["O", 0.7102, 0.8032, 0.3445], ["O", 0.3821, 0.2556, 0.3784], ["Al", 0.3682, 0.1542, 0.7216], ["Si", 0.596, 0.2446, 0.7167], ["O", 0.6163, 0.9817, 0.9294], ["Si", 0.6713, 0.4077, 0.9071], ["Si", 0.5976, 0.8808, 0.0219], ["O", 0.1789, 0.3622, 0.6296], ["O", 0.6183, 0.4677, 0.5639], ["O", 0.9642, 0.4429, 0.3896], ["O", 0.4091, 0.213, 0.0049], ["O", 0.5044, 0.6904, 0.2914], ["N", 0.823, 0.7435, 0.9987], ["O", 0.2942, 0.8891, 0.2052], ["O", 0.6495, 0.6883, 0.6245], ["O", 0.1079, 0.8928, 0.3293], ["O", 0.3863, 0.9833, 0.4317], ["O", 0.0922, 0.5257, 0.2155], ["Si", 0.6895, 0.5849, 0.5423], ["Al", 0.0755, 0.7964, 0.4352], ["Al", 0.8278, 0.4072, 0.1024], ["Si", 0.0903, 0.8583, 0.6868], ["O", 0.4167, 0.0784, 0.2192], ["O", 0.9166, 0.8356, 0.4402], ["O", 0.9747, 0.1657, 0.316], ["O", 0.0735, 0.5635, 0.6912], ["N", 0.5366, 0.3887, 0.9668], ["O", 0.5928, 0.7609, 0.9597], ["O", 0.0614, 0.7679, 0.7896], ["Si", 0.5688, 0.0064, 0.8036], ["Al", 0.352, 0.1064, 0.3493], ["O", 0.6998, 0.6409, 0.1923], ["O", 0.3183, 0.0142, 0.0242], ["Al", 0.4449, 0.3915, 0.8375], ["Si", 0.1361, 0.0802, 0.7965], ["Si", 0.2841, 0.7429, 0.5875], ["Si", 0.1638, 0.4492, 0.9067], ["O", 0.2529, 0.1482, 0.8464], ["O", 0.1048, 0.9501, 0.1043], ["O", 0.0768, 0.3863, 0.819], ["O", 0.7309, 0.1804, 0.3206]]}, "structure_after_r2scan": {"lattice_angstrom": [[11.977, -0.01, -0.103], [-0.01, 11.624, -0.041], [-0.103, -0.041, 11.634]], "sites_fractional": [["O", 0.6673, 0.5968, 0.4048], ["Si", 0.0406, 0.633, 0.8093], ["O", 0.5974, 0.2379, 0.1437], ["O", 0.2971, 0.4665, 0.8497], ["Si", 0.6735, 0.2791, 0.2528], ["O", 0.0893, 0.167, 0.7006], ["Si", 0.3851, 0.9692, 0.1445], ["O", 0.746, 0.3885, 0.219], ["O", 0.762, 0.8831, 0.5951], ["Al", 0.5491, 0.6372, 0.9], ["O", 0.1722, 0.3778, 0.0231], ["O", 0.1699, 0.9578, 0.7421], ["N", 0.4552, 0.2755, 0.7358], ["O", 0.8282, 0.5562, 0.5467], ["O", 0.2953, 0.6492, 0.6922], ["O", 0.9615, 0.3706, 0.1555], ["O", 0.1011, 0.6644, 0.3811], ["O", 0.5874, 0.34, 0.3613], ["Si", 0.8775, 0.9325, 0.5501], ["Si", 0.835, 0.8475, 0.3184], ["O", 0.1206, 0.3143, 0.2701], ["O", 0.4944, 0.8957, 0.1136], ["O", 0.9587, 0.3868, 0.6124], ["O", 0.4791, 0.533, 0.7773], ["O", 0.2803, 0.1575, 0.5982], ["Si", 0.3649, 0.0974, 0.9296], ["Si", 0.4429, 0.3659, 0.3246], ["O", 0.7087, 0.9043, 0.1049], ["Si", 0.4192, 0.8699, 0.4964], ["Al", 0.0886, 0.2957, 0.1092], ["O", 0.6134, 0.2443, 0.5735], ["Si", 0.1569, 0.6401, 0.2596], ["O", 0.6296, 0.1136, 0.7474], ["Al", 0.8524, 0.1034, 0.3569], ["Si", 0.6509, 0.3489, 0.4966], ["O", 0.425, 0.4936, 0.3802], ["N", 0.3612, 0.7271, 0.4643], ["Si", 0.3944, 0.6321, 0.3549], ["O", 0.9733, 0.9168, 0.6464], ["Si", 0.0699, 0.4241, 0.6844], ["O", 0.0519, 0.0498, 0.8962], ["O", 0.207, 0.1132, 0.3161], ["O", 0.3611, 0.8605, 0.6239], ["Si", 0.8108, 0.6734, 0.128], ["O", 0.8516, 0.5519, 0.0646], ["Si", 0.3577, 0.5954, 0.8022], ["O", 0.5543, 0.8596, 0.5104], ["Si", 0.8357, 0.8686, 0.0782], ["N", 0.4286, 0.0444, 0.8116], ["Si", 0.6397, 0.8321, 0.6149], ["Si", 0.1641, 0.2244, 0.5984], ["O", 0.6664, 0.3417, 0.7795], ["O", 0.4002, 0.6714, 0.9078], ["O", 0.9119, 0.5995, 0.838], ["N", 0.6867, 0.556, 0.8936], ["Si", 0.161, 0.8736, 0.2033], ["Si", 0.0293, 0.0352, 0.032], ["O", 0.1236, 0.5828, 0.9113], ["O", 0.1362, 0.7396, 0.1664], ["O", 0.9064, 0.9761, 0.0361], ["O", 0.7839, 0.3476, 0.4743], ["O", 0.8674, 0.0573, 0.4995], ["Si", 0.0266, 0.4213, 0.2736], ["Si", 0.4951, 0.3006, 0.0731], ["O", 0.0446, 0.1629, 0.0797], ["N", 0.1479, 0.7922, 0.5754], ["O", 0.837, 0.9766, 0.2822], ["Si", 0.8106, 0.6191, 0.9252], ["O", 0.4364, 0.3684, 0.1837], ["O", 0.2899, 0.6164, 0.2665], ["Si", 0.1011, 0.1864, 0.3457], ["Si", 0.6384, 0.6886, 0.3068], ["Si", 0.8849, 0.4352, 0.5061], ["N", 0.8812, 0.7792, 0.1986], ["O", 0.5922, 0.8872, 0.732], ["O", 0.097, 0.2204, 0.4794], ["O", 0.7723, 0.352, 0.9763], ["O", 0.7101, 0.8012, 0.3477], ["O", 0.385, 0.2576, 0.3799], ["Al", 0.3659, 0.153, 0.7173], ["Si", 0.5907, 0.2438, 0.7131], ["O", 0.6049, 0.9878, 0.9352], ["Si", 0.6692, 0.4073, 0.9053], ["Si", 0.5968, 0.8836, 0.0269], ["O", 0.1761, 0.3631, 0.6255], ["O", 0.6231, 0.4671, 0.5647], ["O", 0.9602, 0.4429, 0.3891], ["O", 0.4111, 0.2109, 0.0022], ["O", 0.504, 0.6917, 0.2947], ["N", 0.8191, 0.7447, 0.9967], ["O", 0.2955, 0.8878, 0.2071], ["O", 0.6566, 0.691, 0.6203], ["O", 0.1081, 0.8951, 0.3276], ["O", 0.3872, 0.9864, 0.4336], ["O", 0.0916, 0.5248, 0.2167], ["Si", 0.6936, 0.5842, 0.5399], ["Al", 0.0755, 0.7994, 0.4347], ["Al", 0.827, 0.4046, 0.1014], ["Si", 0.0895, 0.8574, 0.689], ["O", 0.4149, 0.0801, 0.2196], ["O", 0.917, 0.8357, 0.4422], ["O", 0.976, 0.1606, 0.3089], ["O", 0.0709, 0.5635, 0.6913], ["N", 0.5369, 0.3899, 0.9648], ["O", 0.593, 0.7632, 0.9618], ["O", 0.0594, 0.768, 0.7923], ["Si", 0.5638, 0.0054, 0.8042], ["Al", 0.3509, 0.1085, 0.3498], ["O", 0.6934, 0.6421, 0.1876], ["O", 0.3259, 0.006, 0.0213], ["Al", 0.4448, 0.3923, 0.8337], ["Si", 0.1369, 0.0802, 0.7978], ["Si", 0.2836, 0.7476, 0.5897], ["Si", 0.1675, 0.4499, 0.9076], ["O", 0.2533, 0.1469, 0.8477], ["O", 0.1107, 0.9506, 0.1005], ["O", 0.0812, 0.3843, 0.8189], ["O", 0.7341, 0.1803, 0.3192]]}, "run_times": ["r²SCAN and HSE06 on the channel's crystal in our DFT code (8 atoms): 26 s on 16 vCPUs (Intel Xeon).", "melt, quench and vibrations of the glass with PET-MAD, 6 runs (118 atoms): 1,769 to 3,896 s each on 4 vCPUs (AMD EPYC).", "r²SCAN relaxation of the glass in our DFT code, 6 runs (118 atoms): 90 to 330 s each on 16 vCPUs (AMD EPYC, Intel Xeon).", "levels of the glass in our DFT code, once with HSE06 and twice with dielectric-dependent PBE0, 6 runs (118 atoms): 316 to 517 s each on 16 vCPUs (AMD EPYC, Intel Xeon).", "melt and quench of the insulator on the channel with PET-MAD, 10 runs (230 atoms): 725 to 2,435 s each on 16 vCPUs (AMD EPYC, Intel Xeon).", "r²SCAN relaxation of the stack in our DFT code, 10 runs (230 atoms): 110 to 191 s each on 16 vCPUs (AMD EPYC, Intel Xeon)."]}